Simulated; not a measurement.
{"formula": "Nb2AlC", "space_group": "P6_3/mmc", "property": "the optical frequencies, with the atoms that move in each", "method": {"name": "lattice dynamics at Γ, starting from the crystal as relaxed in BLYP", "program": "our DFT code", "run_in": "BLYP", "as_run": ["Our DFT code calculated the vibrations at Γ by perturbation theory in BLYP, for the relaxed crystal."], "in_general": "The harmonic frequencies at the zone centre of the primitive cell are calculated in the ground state's own method and magnetic order, for a metal or an insulator. They leave out the longitudinal shift, anharmonicity and the rest of the zone, so they can't show that a crystal is stable. Against 15 or more crystals' measurements, r²SCAN's and HSE06's highest frequency was typically 2 or 3% off, more if soft. Our DFT code gives the force constants, or VASP the forces on displaced atoms, from which our own scripts take them. The scripts impose the crystal's symmetry and the acoustic sum rule, and find the modes."}, "notes": ["Our DFT code calculated the vibrations at Γ by perturbation theory in BLYP, for the relaxed crystal."], "values": {"lowest_optical_vibration_at_Γ_in_cm⁻¹": 77, "highest_vibration_at_Γ_without_the_longitudinal_shift_in_cm⁻¹": 589}, "structure": {"cell": {"a": 3.168, "c": 13.982}, "sites": [["Nb", "4f", "1/3", "2/3", 0.5893], ["Al", "2c", "1/3", "2/3", 0.25], ["C", "2a", 0, 0, 0]], "relaxed_in": "BLYP", "starting_structure": "a calculated one from the Materials Project"}, "notes_on_the_results": {"notes": ["Optical vibrations at Γ in cm⁻¹, each with the element that has the largest share of its kinetic energy: 77 (×2, 95% Nb), 117 (95% Nb), 136 (×2, 51% Nb), 161 (×2, 100% Nb), 167 (×2, 88% Al), 176 (×2, 51% Al), 207 (77% Nb), 234 (100% Nb), 320 (77% Al), 325 (88% Al), 568 (94% C), 569 (95% C), 589 (×2, 94% C), 589 (×2, 95% C).", "Each element's frequency in cm⁻¹, if one of its atoms moved in every primitive cell, all in step, with the other atoms held, as a root mean square over sites and directions: Nb 175, Al 217 and C 566. That leaves out the forces between an atom and its own copies, the nearest 3.2 Å away, so an atom that moved alone could be far faster. The root mean square of all the frequencies at Γ, with the three acoustic ones as zero, is 327 cm⁻¹."]}, "run_times": {"this_calculation": ["Our DFT code, BLYP DFPT Γ-point phonons with their ground state (8 atoms, 1,024 k-points): 34 s on 16 vCPUs (AMD EPYC)."]}}